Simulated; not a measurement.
{"formula": "YMo2Fe10", "space_group": "Immm", "property": "Bader charges", "method": {"name": "r²SCAN, with Bader's analysis of the density", "program": "our DFT code", "known_error": "In our tests on over 100 crystals, our DFT code's and VASP's mean charges of an element differed by 0.01 e in the median, and by about 0.3 e at most, in perchlorates, where our DFT code's match a calculation with all the electrons."}, "notes": ["Sites are numbered by element in the order of the structure's list, and are given only where an element's atoms differ by 0.05 e or more.", "A Bader charge is not an oxidation state: in a salt it's usually smaller, and in an alloy it also counts how the atoms share the space.", "Our own script averages the atoms' charges, and gives any maximum of the density on a bond between two like atoms of a non-metal or metalloid to those atoms.", "Electrons between the atoms, as in an electride, count as an atom's unless the density has a maximum there.", "The remaining notes are on the crystal's structure and ground state.", "r²SCAN puts the magnetic metals Cr, Fe and Co too low in energy beside many of their compounds, so one that has been made can seem unstable, most of all where that element is among its competing phases.", "r²SCAN can give a metal moments that are too large, or that the real one lacks, and can choose the wrong order."], "values": {"mean_charges_e": {"Y": 1.67, "Mo": 0.19, "Fe": -0.2}, "charges_of_unlike_sites_e": {"Fe1": 0.05, "Fe2": -0.17, "Fe3": -0.29, "Fe4": -0.31}, "mean_basin_volumes_Å3": {"Y": 14.2, "Mo": 15.7, "Fe": 13.2}}, "structure": {"cell": {"a": 4.84, "b": 8.531, "c": 8.597}, "sites": [["Y", "2a", 0, 0, 0], ["Mo", "4i", 0, 0, 0.3631], ["Fe", "4g", 0, 0.355, 0], ["Fe", "4h", 0, 0.2963, 0.5], ["Fe", "4j", 0.5, 0, 0.23], ["Fe", "8k", 0.25, 0.25, 0.25]], "relaxed_in": "r²SCAN", "starting_structure": "a calculated one from the Materials Project"}, "ground_state": {"method": "r²SCAN", "program": "our DFT code", "energy_above_hull_meV_per_atom": 65, "magnetic_order": "ferromagnetic"}, "run_times": {"this_property": ["Our DFT code, r²SCAN single point with Bader charges (13 atoms, 500 k-points, spin-polarised): 60 s on 16 vCPUs (AMD EPYC)."]}}